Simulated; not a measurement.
{"formula": "Sr3Ga3SbSi2O14", "space_group": "P321", "property": "point defect", "of": {"defect": "Li on Sr's site"}, "method": {"name": "DD-RSH-CAM supercell at one k-point, with the atoms held where r²SCAN left them after a search in PBEsol, and corrected for its size", "program": "VASP 6.6.1, with our DFT code for the band gap and the permittivities, and pydefect 0.10.1 for the correction", "known_error": "Four deep acceptors' levels were 0.4 to 1.2 eV deeper than measured."}, "notes": ["Charges from +1 to −1 were calculated, in a supercell of 69 atoms whose images lie 9.7 Å apart. There, at one mean-value k-point, away from Γ, VASP relaxed ten defect structures with PBEsol, and then, with r²SCAN, the best at each charge that the defect held. A relaxation stops, often at its first step in the second functional, once it is predicted to gain under 4 meV more in the first or 8 meV in the second, and that gain is counted. One that runs out of steps may have up to 50 meV left. The size correction (after Kumagai and Oba) uses a static permittivity of 10.7 to 16.2 by axis.", "VASP then ran DD-RSH-CAM on four of the defect's structures and on the perfect cell, with the atoms held. Those are the states that were stable in r²SCAN or might become so, and the hybrid hasn't tested any other charge. The valence-band top is the perfect cell's highest level, moved by r²SCAN's step from its k-point to the true top, and the gap of 7.6 eV is DD-RSH-CAM's by our DFT code. These values leave out spin–orbit coupling, which hardly changes the ground state's gap. DD-RSH-CAM's share of exact exchange falls from 100% at short range to 32% at long range, which is the inverse of the crystal's electronic permittivity, and is half way between at 0.3 Å.", "Only the nearest neighbours are listed, so longer bonds may be left out.", "In our tests on nine oxides of Zn, Cd or main-group metals, DD-RSH-CAM's gap was always wider than the measured one, by 0.7 eV on average. So this gap may be too wide, and levels may lie nearer one edge or both than is given.", "The remaining notes are on the crystal's structure and ground state.", "The gap in r²SCAN is typically 20 to 30% too narrow, by our tests."], "caution": "Some of these results are doubtful; see the notes after them.", "values": {"host_band_gap_eV": 7.6, "stable_charges": [0, -1], "further_charges_may_be_stable": true, "transition_levels": [{"charges": "0/-1", "above_valence_band_eV": 2.85, "below_conduction_band_eV": 4.74}]}, "structure": {"cell": {"a": 8.286, "c": 5.091}, "sites": [["Sr", "3e", 0.4324, 0, 0], ["Ga", "3f", 0.7493, 0, 0.5], ["Sb", "1a", 0, 0, 0], ["Si", "2d", "1/3", "2/3", 0.4674], ["O", "2d", "1/3", "2/3", 0.7812], ["O", "6g", 0.094, 0.2223, 0.7711], ["O", "6g", 0.1681, 0.6952, 0.3348]], "relaxed_in": "r²SCAN", "starting_structure": "a calculated one from the Materials Cloud three-dimensional crystals database, as copied in the data set Massive Atomic Diversity"}, "ground_state": {"method": "r²SCAN", "program": "our DFT code", "energy_above_hull_meV_per_atom": 0, "magnetic_order": "none"}, "notes_on_the_results": {"notes": ["As the Fermi level rises through the gap, the defect's charge goes from 0 to −1. (0/−1) lies 2.85 eV above the valence-band top and 4.74 eV below the conduction-band bottom. No positive state was found to be stable in the gap (but no starting structure put a second hole into the first one's distortion).", "Counting from the valence-band top, the study from r²SCAN's energies, in HSE06's gap of 5.5 eV, has (0/−1) at 1.95 eV. That puts (0/−1) 3.57 eV below HSE06's conduction-band bottom. That study's energy at a charge of 0 isn't plain r²SCAN's, whose self-interaction tends to spread a carrier. The trapped hole's energy is taken from its orbital, as calculated in the same structure without that carrier.", "At a charge of −1, it has 5 O at 2.02 to 2.61 Å, where Sr had 8 O at 2.52 to 2.92 Å (of which 3 O are now 3.33 to 3.90 Å away), and lies 1.0 Å off the site. At a charge of 0, with one unpaired electron and 86% of the atoms' spin on one O, it has 5 O at 1.99 to 2.62 Å, where Sr had 8 O at 2.52 to 2.92 Å (of which 3 O are now 3.34 to 3.92 Å away), and lies 1.1 Å off the site.", "At a charge of +1, DD-RSH-CAM leaves a force of 1.7 eV/Å, net of any in the perfect cell, on an atom of a localised state that misses being stable by 0.19 eV, so that state might gain up to some tenths of an eV by relaxing. With self-interaction taken out, the study in r²SCAN traps a hole 1.95 eV from the valence-band top, at a charge of 0. Methods can differ by half an eV or more on such a carrier, even on one structure."]}, "run_times": {"this_property": ["Our DFT code, r²SCAN DFPT permittivity and Born charges with their ground state (23 atoms, 36 k-points, further k-points of its own for the field's response): 16 s on 16 vCPUs (AMD EPYC).", "Our DFT code, RPA@r²SCAN dielectric matrix at one q-point with its ground state (23 atoms, 2 k-points, 1,263 empty bands, 150 eV screening cutoff): 42 s on 16 vCPUs (AMD EPYC).", "Our DFT code, DD-RSH-CAM single point (23 atoms, 36 k-points): 74 s on 16 vCPUs (AMD EPYC).", "Our DFT code, DD-RSH-CAM's screened stand-in single point with band energies, 2 runs (23 atoms, 36 k-points): 94 s (bands at 1 k-point) and 2.0 min (bands at 2 k-points) on 16 vCPUs (AMD EPYC).", "Our DFT code, r²SCAN single point (23 atoms, 36 k-points): 17 s on 4 vCPUs (AMD EPYC).", "Our DFT code, HSE06 single point with band energies (23 atoms, 36 k-points, bands at 2 k-points): 90 s on 16 vCPUs (AMD EPYC).", "Our DFT code, r²SCAN single point with band energies (23 atoms, 72 k-points, bands at 4 k-points): 17 s on 4 vCPUs (AMD EPYC).", "Our DFT code, r²SCAN DFPT Γ-point phonons, permittivity and Born charges with their ground state (23 atoms, 36 k-points, further k-points of its own for the field's response): 61 s on 16 vCPUs (AMD EPYC).", "pydefect, finite-size charge corrections, 23 runs: 2 to 3 s each on 4 vCPUs, summing to 48 s.", "Its runs, timed or not, include those on the perfect crystal, and the semilocal search for the defect's structures."]}}